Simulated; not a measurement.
{"formula": "LaAlO3", "space_group": "R-3c", "property": "the elastic constants, and the bulk, shear and Young's moduli", "method": {"name": "small strains, starting from the crystal as relaxed in MS2", "program": "VASP 6.6.1", "run_in": "MS2", "as_run": ["VASP strained the relaxed crystal, in MS2."], "in_general": "The cell is strained slightly along each independent direction, its atoms are relaxed, and the elastic constants are read from the stresses, in the ground state's own method and magnetic order. The moduli are Hill's means for a dense polycrystal at 0 K. They say how a perfect crystal gives at first, and nothing of when it yields or breaks. Our DFT code, VASP or ABINIT gives the forces and stresses, and our own scripts fit the constants to them. Outside our DFT code they also relax the atoms, and they correct VASP's stress for its cutoff."}, "notes": ["VASP strained the relaxed crystal, in MS2."], "caution": "Some of these results are doubtful; see the notes after them.", "values": {"bulk_modulus_in_GPa": null, "shear_modulus_in_GPa": null, "Young's_modulus_in_GPa": null}, "structure": {"cell": {"a": 5.352, "c": 13.066}, "sites": [["La", "6a", 0, 0, 0.25], ["Al", "6b", 0, 0, 0], ["O", "18e", 0.4656, 0, 0.25]], "relaxed_in": "MS2", "starting_structure": "a measured one from the Crystallography Open Database"}, "notes_on_the_results": {"notes": ["Stiffness: a strain of about 1% moves atoms by up to 0.17 Å, too far for the stresses to be taken as linear in it, so there are no reliable elastic constants. The crystal is very soft along that motion, or unstable. Atoms of the site O move furthest, one of them roughly along [21−1], under the strain ε₃ = +1%, ε₄ = +0.7%, ε₅ = −1.3% (x along a and y in the plane of a and b).", "A linear fit to the stresses all the same gives, in GPa, C₁₁ = 363, C₁₂ = 138, C₁₃ = 102, C₃₃ = 394, C₄₄ = 121, C₁₄ = 53.0 (atoms relaxed under strains of about 1%, x along a and y in the plane of a and b). Hill's mean of those gives a bulk modulus of 200 GPa and a shear modulus of 112 GPa. These numbers may be far off, and don't count as results."]}, "run_times": {"this_calculation": ["The learned potential PET-OMat, finite-difference Hessian to precondition DFT's relaxation, 4 runs (10 atoms): 10 s each on 4 vCPUs (AMD EPYC), summing to 40 s.", "VASP, MS2 relaxation in a fixed cell for the elastic constants, 4 runs (10 atoms, 6×6×6 k-mesh): from 14 min (5 steps) to 50 min (20 steps) on 16 vCPUs (AMD EPYC), summing to 2.1 h.", "Together these used 33 vCPU-hours."]}}